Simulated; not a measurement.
{"formula": "Cu6TaVSe8", "space_group": "P-4m2", "property": "large polarons", "method": {"name": "r²SCAN, by Fröhlich's model and Feynman's solution of it, from the band masses, the Born charges and the vibrations at Γ", "program": "dft", "known_error": "In our tests on six simple semiconductors and halides, the electrons' coupling lay within 20% of the value that follows from measurements in five (listed by Devreese, arXiv:cond-mat/0004497) and was half of it in CuCl (whose measured phonon we took from memory), and holes, edges of d or f bands and compounds of Pb, Bi or Po weren't tested."}, "notes": ["Spin–orbit coupling is left out. Where an edge is made of the levels of Ta or Se, other than s levels, it can change that carrier's mass severalfold, and the other values change with the mass.", "Masses are in electron masses, at the polar phonons' energy from each band edge, and α is the Fröhlich coupling. The model leaves out short-range forces, which can trap a carrier whatever its α.", "The remaining notes are on the crystal's structure and ground state.", "r²SCAN puts Cu's and Ag's filled d levels too high, so such a compound's gap is typically 0.6 to 1.1 eV too narrow, and can close."], "caution": "Some of these results are doubtful; see the notes after them.", "structure": {"cell": {"a": 7.95, "c": 5.623}, "sites": [["Cu", "1a", 0, 0, 0], ["Cu", "1b", 0.5, 0.5, 0], ["Cu", "4i", 0.2479, 0.2479, 0.5], ["Ta", "1c", 0.5, 0.5, 0.5], ["V", "1d", 0, 0, 0.5], ["Se", "4j", 0.2406, 0, 0.2583], ["Se", "4k", 0.2486, 0.5, 0.2498]], "relaxed_in": "r²SCAN", "starting_structure": "a calculated one from the Materials Project"}, "values": {"electron_frohlich_coupling": 0.175, "electron_polaron_binding_meV": 4.6, "electron_polaron_mass_m_e": 1.5, "hole_frohlich_coupling": 0.124, "hole_polaron_binding_meV": 3.3, "hole_polaron_mass_m_e": 0.76, "mean_longitudinal_polar_phonon_meV": 26}, "ground_state": {"method": "r²SCAN", "program": "dft", "energy_above_hull_meV_per_atom": 0, "magnetic_order": "none"}, "notes_on_the_results": {"notes": ["ε∞ is 7.15 and ε₀ is 7.48, and 1/ε∞ − 1/ε₀, as a mean over directions, is 0.00619. The longitudinal polar modes that screen most lie between 17 and 44 meV.", "Electrons: the conductivity mass is 1.5, and α uses ⟨√m⟩² = 1.5. Summed over the polar modes, α is 0.17, and with a mean phonon of 26 meV the length √(ħ/2mω) is 9.9 Å. The polaron is bound by 4.6 meV, and its mass is 1.5. Another valley, 0.14 eV further from the gap, is left out.", "Holes: the conductivity mass is 0.74, and α uses ⟨√m⟩² = 0.74, over 3 bands. Summed over the polar modes, α is 0.12, and with a mean phonon of 26 meV the length √(ħ/2mω) is 14.0 Å. The polaron is bound by 3.3 meV, and its mass is 0.76. By direction and band, the masses run from about 0.46 to 2.6 or more, so one mass stands for them only roughly.", "With so narrow a calculated gap, ε∞ and a light band's mass can be far off, and the polarons' values with them."]}, "run_times": {"this_property": ["r²SCAN DFPT Γ-point phonons, permittivity and Born charges with their ground state (16 atoms, 72 k-points, further k-points of its own for the field's response): 2.0 min on 16 vCPUs (AMD EPYC).", "r²SCAN single point with band energies, 2 runs (16 atoms, 24 k-points, bands at 49 k-points): 16 to 18 s each on 16 vCPUs (AMD EPYC).", "r²SCAN single point with band energies, 4 runs (16 atoms, 24 k-points): from 11 s (bands at 1 k-point) to 49 s (bands at 4 k-points) on 4 vCPUs, summing to 91 s.", "Together these used 47 vCPU-minutes."]}}